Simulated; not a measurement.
{"material": "amorphous Ge₄₈Se₂₇Te₂₅", "nominal_atomic_percent": {"Ge": 48.0, "Se": 27.0, "Te": 25.0}, "how_its_cells_were_made": "A learned potential (a NEP) cooled 6 melts of about 100 atoms (starting temperature 1200 K) at 0.7 K/ps, under 0.3 GPa, and another, PET-MAD, annealed them. VASP, in r²SCAN+rVV10 without spin, then relaxed each glass's atoms and volume at 0 K. The melts were cooled under a load, which was chosen to bring six trial glasses near their measured densities. So fast a quench leaves more disorder than a real glass has, and the composition may really crystallise or unmix.", "cells": 6, "density": {"method": "The volume that VASP's r²SCAN+rVV10 gave after the learned potential's quench.", "known_error": "It was about 4% under the measured density in 32 chalcogenide glasses and films.", "g_per_cm3": 5.16}, "thermal_conductivity": {"method": "Calculated by the harmonic theory of Allen and Feldman, in r²SCAN+rVV10 without spin, by our plane-wave PAW DFT code. That relaxed each cell's atoms again at its volume, to 0.003 eV/Å, and found its force constants by perturbation theory, at 300 eV and Γ. They were interpolated to 4×4×4 wavevectors, with the long-ranged forces of the Born charges. Those forces are left out in cells 2, 3, 4 and 5, and the levels there are smeared by 0.05 eV. A mode's diffusivity sums its couplings to the others by the heat flux, and we gave that sum's delta function a Gaussian's standard deviation of 0.36 to 0.37 meV, which is four spacings of the lower half of the modes. The modes have Bose–Einstein statistics, and the structure is frozen at every temperature. Anharmonicity, the long free paths of sound waves, any electrons' heat and a film's interfaces are left out.", "known_error": "It usually reads low, and it failed its check on changes. For about 35 chalcogenide glasses and films at room temperature, it gave a median of about 0.75 of the measured value, and 0.6 to 1.15 for eight in ten. Most bulk selenides read about 0.7, as did Ge₂Sb₂Te₅, the best-measured film, while one laboratory's films and two Te-rich glasses mostly read high. It followed the changes among bulk Ge–Ga–Se glasses, but among like tellurides it did worse than assuming none. Other temperatures are unchecked, and many such glasses soften or crystallise below 600 K.", "numerical_tests": "In tests on about ten chalcogenide cells, another k-point moved the value at 300 K by up to 4%, and the recommended 500 eV by about 1% at most. Leaving out the Born charges' forces lowered it by 2 to 6%. VASP's force constants, with our own sum, gave 7% more in one cell. Twice the atoms moved GeSe₂'s by −1 ± 3%.", "cautions": ["Some of these results are doubtful; see the notes after them."], "at_300_k_w_per_m_k": 0.187, "its_standard_error_over_the_cells": 0.002, "by_cell_at_300_k_w_per_m_k": {"1": 0.187, "2": 0.18, "3": 0.182, "4": 0.186, "5": 0.197, "6": 0.188}, "thermal_diffusivity_at_300_k_mm2_per_s": 0.133, "by_temperature_w_per_m_k": {"100 K": 0.17, "150 K": 0.18, "200 K": 0.184, "250 K": 0.185, "300 K": 0.187, "400 K": 0.188, "500 K": 0.188, "600 K": 0.189}, "notes_on_the_results": {"cautions": ["In cells 2 and 5, some interpolated modes away from Γ are imaginary, and are left out.", "Cell 3: Its response to a field was very uneven, or off by over 10% by the program's estimate, so it was run again without the field."]}}, "minimum_thermal_conductivity": {"method": "Cahill and Pohl's formula, for comparison, with the speeds of sound from Voigt's averages of VASP's r²SCAN+rVV10 elastic constants. For those a learned potential proposed how the ions follow a strain.", "known_error": "It reads high. For about 35 chalcogenides, the value at 300 K was a median 1.3 times the measured one, and 1.1 to 2.1 for eight in ten. Such cells' Young's moduli average about 14% under the measured ones, so the speeds are probably a little low.", "longitudinal_and_transverse_speeds_km_per_s": [2.68, 1.47], "at_300_k_w_per_m_k": 0.33, "at_high_temperature_w_per_m_k": 0.34}, "thermodynamics": {"method": "Our harmonic sums over the same r²SCAN+rVV10 modes of our DFT code, at constant volume.", "known_error": "They weren't checked against measurements. They leave out anharmonicity, expansion, the glass transition and the configurational entropy.", "heat_capacity_j_per_g_k": {"100 K": 0.212, "150 K": 0.245, "200 K": 0.26, "250 K": 0.268, "300 K": 0.272, "400 K": 0.277, "500 K": 0.279, "600 K": 0.28}, "vibrational_entropy_at_300_k_j_per_k_and_mole_of_atoms": 43.1, "zero_point_energy_mev_per_atom": 23.4}, "vibrations": {"method": "Our sums over the same harmonic r²SCAN+rVV10 modes and Allen–Feldman diffusivities of our DFT code, with the cells pooled. A participation ratio is 1 where all atoms share a mode's energy equally.", "known_error": "They weren't checked against measurements. In four cells of various glasses, VASP's wavenumbers agreed within about 5 cm⁻¹ (root mean square). So small a cell describes the lowest band poorly, and overstates a localised mode's participation ratio.", "columns": ["per cent of the modes", "their mean diffusivity in mm²/s", "per cent of the conductivity at 300 K", "their mean participation ratio at Γ", "per cent of the infrared intensity at Γ, by the Born charges of cells 1 and 6"], "by_wavenumber_per_cm": {"0 to 20": [1.7, 0.635, 8.4, 0.3, 0.3], "20 to 40": [7.9, 0.33, 20.3, 0.45, 1.8], "40 to 60": [12.2, 0.24, 23.0, 0.46, 3.6], "60 to 80": [13.3, 0.187, 19.2, 0.49, 4.6], "80 to 100": [10.8, 0.132, 11.0, 0.44, 6.9], "100 to 120": [7.3, 0.088, 4.9, 0.33, 9.6], "120 to 140": [6.0, 0.065, 3.0, 0.25, 12.1], "140 to 160": [7.1, 0.057, 3.0, 0.24, 14.6], "160 to 180": [8.1, 0.054, 3.2, 0.24, 13.8], "180 to 200": [6.2, 0.035, 1.6, 0.17, 9.8], "200 to 220": [5.7, 0.025, 1.0, 0.14, 6.2], "220 to 240": [5.5, 0.019, 0.8, 0.11, 7.6], "240 to 260": [3.9, 0.016, 0.5, 0.08, 3.4], "260 to 280": [2.9, 0.007, 0.1, 0.06, 3.9], "280 to 300": [1.1, 0.003, 0.0, 0.04, 1.7], "300 to 320": [0.1, 0.0, 0.0, 0.03, 0.1]}}, "run_times": ["r²SCAN+rVV10 relaxation, perturbation theory with a field and Allen–Feldman sums in our DFT code, 3 runs (100 atoms): 827 to 1,092 s each on 16 vCPUs (AMD EPYC).", "r²SCAN+rVV10 relaxation, perturbation theory and Allen–Feldman sums in our DFT code, 4 runs (100 atoms): 867 to 1,058 s each on 16 vCPUs (AMD EPYC)."]}